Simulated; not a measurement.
{"formula": "Cu3BSe4", "space_group": "I-42m", "property": "relaxed structure and formation energy", "method": {"name": "r²SCAN", "program": "dft", "known_error": "On compounds other than oxides and halides in our tests, it missed measured formation enthalpies by 0.06 eV per atom and volumes by 1.6% on average. Its competing phases and elements may have used one too. Put on one zero, their energies agreed within 0.13 meV per atom in nine of ten, but about one magnetic run in fifty ended in another state."}, "notes": ["A learned potential took the relaxation's first steps, and DFT finished it. No distortion of lower symmetry was looked for, except any that an order of spins or orbitals brings, so the crystal may be unstable against one.", "The hull is built from a list of measured and predicted phases of these elements, in the same method. Most of those were relaxed by a learned potential and then loosely by DFT, which in a few left the potential's cell as it was.", "In our tests the cohesive energies of 22 transition metals missed by 0.4 eV per atom on average, and a compound carries its elements' errors in proportion.", "The states at the Fermi level are averaged over about 0.1 eV.", "A label such as Cu1 counts that element's sites, in the structure's order.", "The formation energy is relative to fcc Cu, α-rhombohedral B and trigonal Se.", "Our list of phases has no other structure of this formula, so none was compared."], "structure": {"cell": {"a": 5.294, "c": 10.583}, "sites": [["Cu", "2a", 0, 0, 0], ["Cu", "4d", 0, 0.5, 0.25], ["B", "2b", 0, 0, 0.5], ["Se", "8i", 0.2248, 0.2248, 0.3859]], "relaxed_in": "r²SCAN", "before_relaxation": {"source": "a calculated one from the Alexandria database", "space_group": "I-42m", "cell": {"a": 5.343, "c": 10.672}, "sites": [["Cu", "2a", 0, 0, 0], ["Cu", "4d", 0, 0.5, 0.25], ["B", "2b", 0, 0, 0.5], ["Se", "8i", 0.2238, 0.2238, 0.3862]]}}, "values": {"formation_energy_eV_per_atom": -0.224, "energy_above_hull_meV_per_atom": 0, "cohesive_energy_eV_per_atom": 3.72, "band_gap_eV": 0.0, "states_at_fermi_level_per_eV_per_atom": 0.58, "unenhanced_sommerfeld_coefficient_mJ_per_K2_per_mol_of_atoms": 1.37, "density_g_per_cm3": 5.79, "volume_Å3_per_atom": 18.54, "magnetic_order": "none", "dimensions_of_bonding": 3, "is_polar": false, "nearest_neighbours_Å": {"B–Se": 2.07, "Cu–Se": 2.37}, "neighbours": {"Cu1": "4 Se at 2.39 Å [CuSe₄ tetrahedron, angles 105 to 119°]", "Cu2": "4 Se at 2.37 Å [CuSe₄ tetrahedron, angles 105 to 112°]", "B": "4 Se at 2.07 Å", "Se": "1 B at 2.07 Å and 3 Cu (2 at 2.37 and 1 at 2.39 Å)"}, "shortest_distances_of_other_pairs_Å": {"Cu–Cu": 3.74}, "lowest_mixture_of_other_formulas": [{"formula": "CuSe", "space_group": "P-3m1", "share_of_atoms": 0.75, "formation_energy_eV_per_atom": -0.203, "structure_is_from": "our own calculations"}, {"formula": "BSe", "space_group": "C2/m", "share_of_atoms": 0.25, "formation_energy_eV_per_atom": -0.238, "structure_is_from": "our own calculations"}], "energy_above_that_mixture_meV_per_atom": -12}, "notes_on_the_results": {"notes": ["Through its 4 Se, each Cu shares corners with 8 Cu (Cu–Se–Cu 104°) and 4 B. Through its 4 Se, B shares corners with 12 Cu.", "The relaxed crystal is itself among the listed phases, one from Alexandria.", "No lower state came from starting with parallel or opposed spins."]}, "run_times": {"relaxation_and_ground_state": ["The learned potential PET-MAD, first guess at the structure, which DFT may not use (8 atoms): 9 s on 4 vCPUs (Intel Xeon).", "r²SCAN single point, 8 runs: from 7 s (8 atoms, 245 k-points, light settings) to 40 s (16 atoms, 128 k-points, spin-polarised, light settings) on 4 vCPUs, summing to 2.4 min.", "r²SCAN single point, 2 runs (8 atoms): 3 s (600 k-points) and 3 s (245 k-points, spin-polarised, light settings) on one H100 GPU.", "r²SCAN single point, 2 runs (16 atoms, 128 k-points, spin-polarised, light settings): 11 to 12 s each on 16 vCPUs (AMD EPYC).", "r²SCAN relaxation (8 atoms, 245 k-points, 5 steps): 13 s on 4 vCPUs (Intel Xeon 6975P-C).", "r²SCAN single point with band energies (8 atoms, 288 k-points, bands at 153 k-points): 34 s on 4 vCPUs (Intel Xeon 6975P-C).", "Together these used 19 vCPU-minutes and 6 s of an H100."]}}